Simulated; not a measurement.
{"formula": "Ba2Ag15Ga2", "space_group": "R-3m", "property": "optical response and colour of a metal", "method": {"name": "r²SCAN", "program": "dft", "known_error": "In our tests on 21 metals, its reflectance near 633 nm missed the measured one by 4 percentage points in the median, but by 19 to 28 in copper, TiN and AuAl₂, and in an earlier test by 38 in VN."}, "notes": ["The spectrum is that of independent particles, without local fields or spin–orbit coupling. The free electrons' damping isn't calculated, but taken as 0.1 eV. The transitions between bands are smeared by 0.1 eV, and their lifetimes, which would smooth peaks and dips, are left out.", "A reflectance is a flat surface's at normal incidence, and the colour is that of its mirror reflection in daylight. They and ε are means over polarisations. The film is free-standing and has that mean ε, and the sunlight is AM1.5G. The sphere is far smaller than the wavelength, and a value for a range is a mean over photon energy.", "r²SCAN puts the filled d bands of Ag too high, so any transitions from them begin too low, in a true metal by some tenths of an eV.", "The lowest plasmon is taken as the first energy at which ε₁ rises through zero with an ε₂ under 2, or under 5 if that zero is sharp. The strongest peak of energy loss can lie far higher."], "values": {"unscreened_plasma_energy_of_free_electrons_eV": 4.01, "least_unscreened_plasma_energy_over_polarisations_eV": 3.63, "polarisation_of_plasmon_and_onset": "along c", "lowest_plasmon_eV": 7.54, "interband_onset_eV": null, "reflectance_percent": {"450 nm": 65, "550 nm": 72, "633 nm": 76, "650 nm": 76}, "permittivity_at_633_nm": {"ε1": -14, "ε2": 11}, "interband_ε2": {"0.5 eV": 127, "0.75 eV": 72, "1 eV": 45, "1.25 eV": 26, "1.5 eV": 17, "2 eV": 10, "3 eV": 4.3, "5 eV": 4.4}, "plasmonic_quality_−ε1/ε2_at_633_nm": 1.3, "colour_CIELAB": {"L*": 88, "a*": 1, "b*": 6, "C*": 6}, "sunlight_absorbed_by_an_opaque_piece_percent": 25, "daylight_through_a_10_nm_film_percent": 38, "width_of_hyperbolic_range_eV": 0.0, "absorption_of_a_small_sphere_in_water_um2_per_um3": {"400 to 700 nm": 32, "700 to 1350 nm": 3.1}, "mean_interband_ε2_from_800_to_2500_nm": 51}, "structure": {"cell": {"a": 9.794, "c": 14.165}, "sites": [["Ba", "6c", 0, 0, 0.3414], ["Ag", "9d", 0.5, 0, 0.5], ["Ag", "18f", 0.3007, 0, 0], ["Ag", "18h", 0.1642, 0.8358, 0.1778], ["Ga", "6c", 0, 0, 0.09]], "relaxed_in": "r²SCAN", "starting_structure": "a calculated one from the Alexandria database"}, "ground_state": {"method": "r²SCAN", "program": "dft", "energy_above_hull_meV_per_atom": 57, "magnetic_order": "none"}, "notes_on_the_results": {"notes": ["The free electrons' plasma energy is 4.01 eV (3.6 across c and 4.7 along c). The plasmon is given for light polarised along c, where the crystal conducts best. With the transitions between bands, the lowest plasmon lies at 7.54 eV, where that polarisation's ε₁ rises through zero and ε₂, with the free electrons' part, is 1.9. By axis, the lowest plasmons are: none under 8 eV across c and 7.54 eV along c.", "Up to 8 eV, the mean ε₂ of the transitions between bands has a local peak of 5.5 at 4.4 eV. For light polarised along c, the ε₂ of the transitions between bands is already over 1 at 0.3 eV, the lowest energy that is looked at, so no onset is given. A clear window, in which it stays under 1 just above the plasmon, is looked for only where the plasmon lies under 5 eV.", "At 633 nm, by axis, ε is −13 + 14i across c and −15 + 5.1i along c. Depending on the polarisation, it reflects 71% across c and 86% along c, a contrast of 15 points.", "Between 0.5 and 5 eV, a small sphere of it in water absorbs with its most prominent peak at 3.24 eV, where its cross-section for each volume is 93 μm² per μm³ and ε is −3.2 + 3.6i for the polarisation that absorbs most. The sphere's plasmon needs ε₁ near −3.5 and a small ε₂.", "From 7.55 eV to 8 eV, the highest that is looked at, ε₁ is negative for one polarisation and positive for another. But to count as hyperbolic it has to be larger in size than ε₂ in both, and no such range is 0.05 eV wide. Within that stretch it comes nearest at 7.89 eV, where ε is −0.11 + 1.7i across c and 0.12 + 1.8i along c."]}, "run_times": {"this_property": ["r²SCAN single point with independent-particle optics (19 atoms, 175 k-points, 289 bands, k·p interpolation between the k-points): 88 s on 16 vCPUs (Intel Xeon)."]}}